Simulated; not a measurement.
{"formula": "CsRbAl2I8", "space_group": "R-3", "property": "Bader charges", "method": {"name": "r²SCAN+rVV10, with Bader's analysis of the density", "program": "our DFT code", "known_error": "In our tests on over 100 crystals, our DFT code's and VASP's mean charges of an element differed by 0.01 e in the median, and by about 0.3 e at most, in perchlorates, where our DFT code's match a calculation with all the electrons."}, "notes": ["A Bader charge is not an oxidation state: in a salt it's usually smaller, and in an alloy it also counts how the atoms share the space.", "Our own script averages the atoms' charges, and gives any maximum of the density on a bond between two like atoms of a non-metal or metalloid to those atoms.", "The values leave out spin–orbit coupling.", "The remaining notes are on the crystal's structure and ground state.", "The gap of a halide in r²SCAN+rVV10 is typically 25 to 35% too narrow, by our tests.", "With spin–orbit coupling a gap in r²SCAN+rVV10 is usually too narrow, so it needn't be nearer the real one than the gap without."], "values": {"mean_charges_e": {"Cs": 0.86, "Rb": 0.85, "Al": 2.2, "I": -0.76}, "mean_basin_volumes_Å3": {"Cs": 43.0, "Rb": 31.4, "Al": 6.7, "I": 56.7}}, "structure": {"cell": {"a": 7.679, "c": 32.007}, "sites": [["Cs", "3a", 0, 0, 0], ["Rb", "3b", 0, 0, 0.5], ["Al", "6c", 0, 0, 0.2583], ["I", "6c", 0, 0, 0.3375], ["I", "18f", -0.0052, 0.3891, 0.4355]], "relaxed_in": "r²SCAN+rVV10", "starting_structure": "a calculated one from the Alexandria database"}, "ground_state": {"method": "r²SCAN+rVV10", "program": "our DFT code", "energy_above_hull_meV_per_atom": 15, "magnetic_order": "none"}, "run_times": {"this_property": ["Our DFT code, r²SCAN+rVV10 single point with Bader charges (12 atoms, 81 k-points): 8 s on 16 vCPUs (AMD EPYC)."]}}